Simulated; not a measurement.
{"formula": "La2NiTiS5", "space_group": "Cmc2_1", "property": "orbital make-up of the electronic states", "method": {"name": "r²SCAN, with Löwdin's projections of the states", "program": "our DFT code", "known_error": "In our tests on 61 crystals, our DFT code and VASP agreed within 0.05 eV on a centre and 1 point on a share nine times in ten, but another choice of orbitals often changes a share by 10 to 60% of itself, and typically moves a centre by 0.1 eV, or by 0.3 for an early metal's d and 0.7 for a metal's p."}, "notes": ["Our DFT code projects the states on free atoms' orbitals, made orthogonal by Löwdin's method, and our own script averages over energy, so counts and shares are approximate.", "A shell's centre is the mean energy of the middle 80% of its filled states, over all its element's atoms, and its marks are the means around their 10% and 90% points. Its count includes its share of the bonds, so a formally empty shell has one too.", "Energies are from the Fermi level, and states are counted down to −12 eV, or −17 for La 5d, Ti 3d and S 3p. A shell may have gaps between its marks, so its centre is a mean and needn't be a level. Weight in a distant band can pull a mark far out, and the centre too.", "Densities of states are of both spins, and are converged to about 5%, except beside narrow peaks and in dips. Those at the Fermi level are averaged over about 0.1 eV, so beside a steep edge they take in its tail.", "The rest of the states lies in shells that aren't named, such as most elements' outer s, or in no orbital, as between the atoms. Most metals' empty p shells aren't projected on, so their neighbours' counts and shares take in part of that weight.", "The d shell of La is wide enough to take in part of the neighbours' states, so its weight in the filled states and at the Fermi level can be too high.", "The f shell of La is empty in the free atom, so its count is mixed in from other states, and its weight in the filled states and at the Fermi level depends much on the projection."], "caution": "The crystal's structure or ground state is in some doubt; see the notes after the results.", "structure": {"cell": {"a": 3.813, "b": 16.635, "c": 11.475}, "sites": [["La", "4a", 0, 0.1162, 0], ["La", "4a", 0, 0.1258, 0.3777], ["Ni", "4a", 0, 0.4246, 0.2507], ["Ti", "4a", 0, 0.1847, 0.6827], ["S", "4a", 0, 0.0474, 0.6518], ["S", "4a", 0, 0.294, 0.0339], ["S", "4a", 0, 0.3048, 0.3272], ["S", "4a", 0, 0.3446, 0.6859], ["S", "4a", 0, 0.4994, 0.413]], "relaxed_in": "r²SCAN", "starting_structure": "a calculated one from the Alexandria database"}, "values": {"filled_shells": {"La 5d": {"electrons_per_atom": 1.8, "centre_eV": null, "lower_mark_eV": null, "upper_mark_eV": -1.5}, "La 4f": {"electrons_per_atom": 0.2, "centre_eV": -2.64, "lower_mark_eV": -4.5, "upper_mark_eV": -0.6}, "Ni 3d": {"electrons_per_atom": 8.8, "centre_eV": -1.7, "lower_mark_eV": -4.2, "upper_mark_eV": -0.5}, "Ti 3d": {"electrons_per_atom": 2.7, "centre_eV": -2.83, "lower_mark_eV": null, "upper_mark_eV": -0.4}, "S 3p": {"electrons_per_atom": 4.6, "centre_eV": -3.81, "lower_mark_eV": -5.5, "upper_mark_eV": -1.9}}, "states_at_the_fermi_level_per_eV_per_atom": 0.036, "mean_states_per_eV_per_atom_in_ranges_from_the_fermi_level": {"−1.5 to 0 eV": 0.64, "−0.3 to 0 eV": 0.24, "0 to 0.3 eV": 0.066, "0 to 1.5 eV": 0.47}, "shares_at_the_fermi_level_percent": {"Ni 3d": 45, "Ti 3d": 26, "S 3p": 19, "La 5d": 4, "La 4f": 2, "the rest": 3}, "states_at_the_fermi_level_per_eV_per_atom_of_its_element": {"La 5d": 0.007, "La 4f": 0.004, "Ni 3d": 0.15, "Ti 3d": 0.085, "S 3p": 0.013}}, "ground_state": {"method": "r²SCAN", "program": "our DFT code", "energy_above_hull_meV_per_atom": 18, "magnetic_order": "ferrimagnetic", "kind_of_order_is_decided_in_this_method": false}, "notes_on_the_results": {"notes": ["Part of La 5d lies far down, among the s bands, which pull its lower mark down to −12.6 eV, and can pull its centre too, which comes out at −4.68 eV, so neither is given as a value.", "Part of Ti 3d lies far down, among the s bands, which pull its lower mark down to −7.1 eV, so that isn't given as a value.", "Within 1.5 eV of the Fermi level the density of states, per eV and atom and averaged over about 0.1 eV, is highest (1.04) at −1.40 eV. It stays above half of that from −1.68 to −1.12 eV, which reaches beyond those 1.5 eV. Within 1.5 eV of the Fermi level it is lowest (0.031) at +0.05 eV.", "The remaining notes are on the crystal's structure and ground state.", "The magnetic order is undecided, since the lowest states are too close to rank with confidence. DFT often gives a metal weak moments that the real one lacks, so this one's may not be real.", "The ground state's bands, in r²SCAN, touch or overlap only slightly, and that functional can close a real gap."]}, "run_times": {"this_property": ["Our DFT code, r²SCAN single point with density of states (18 atoms, 300 k-points, 1,944-point k-mesh for the density of states, spin-polarised): 12 min on 16 vCPUs (AMD EPYC)."]}}